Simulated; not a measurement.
{"formula": "Ag14Sn2Te9", "space_group": "P-1", "property": "electric field gradients and quadrupole couplings", "method": {"name": "r²SCAN+rVV10", "program": "dft", "known_error": "In our tests on 74 crystals, 83 quadrupole couplings of various elements lay typically 10% from the measured ones, and within 25% four times in five, though small ones can be far off."}, "notes": ["The gradients are for atoms at rest. Vzz is the tensor's principal value of largest size. A site's number counts its element's sites in the structure's order.", "Spin–orbit coupling is left out, which can move the gradients at and beside Sn and Te. In our tests it moved some heavy elements' by next to nothing, and Bi's in Bi₂Se₃ by over half.", "The remaining notes are on the crystal's structure and ground state.", "r²SCAN+rVV10 puts Cu's and Ag's filled d levels too high, so such a compound's gap is typically 0.6 to 1.1 eV too narrow, and can close."], "caution": "Some of these results are doubtful; see the notes after them.", "values": {"sites": {"Ag1": {"Vzz_1e21_V_per_m2": 3.48, "asymmetry": 0.3, "Vzz_axis": "at 50° to its shortest bond (to Ag)"}, "Ag2": {"Vzz_1e21_V_per_m2": 6.04, "asymmetry": 0.34, "Vzz_axis": "at 57° to its shortest bond (to Ag)"}, "Ag3": {"Vzz_1e21_V_per_m2": -3.27, "asymmetry": 0.57, "Vzz_axis": "at 34° to its shortest bond (to Te)"}, "Ag4": {"Vzz_1e21_V_per_m2": 8.46, "asymmetry": 0.46, "Vzz_axis": "at 81° to its shortest bond (to Ag)"}, "Ag5": {"Vzz_1e21_V_per_m2": 6.26, "asymmetry": 0.2, "Vzz_axis": "at 71° to its shortest bond (to Te)"}, "Ag6": {"Vzz_1e21_V_per_m2": -6.61, "asymmetry": 0.83, "Vzz_axis": "at 27° to its shortest bond (to Te)"}, "Ag7": {"Vzz_1e21_V_per_m2": -2.79, "asymmetry": 0.95, "Vzz_axis": "at 65° to its shortest bond (to Ag)"}, "Sn": {"Vzz_1e21_V_per_m2": -4.46, "asymmetry": 0.6}, "Te1": {"Vzz_1e21_V_per_m2": 24.7, "asymmetry": 0.43}, "Te2": {"Vzz_1e21_V_per_m2": 11.3, "asymmetry": 0.58}, "Te3": {"Vzz_1e21_V_per_m2": -10.6, "asymmetry": 0.82}, "Te4": {"Vzz_1e21_V_per_m2": -8.44, "asymmetry": 0.82}, "Te5": {"Vzz_1e21_V_per_m2": 10.7, "asymmetry": 0.98}}}, "structure": {"cell": {"a": 7.571, "b": 8.73, "c": 10.866, "alpha": 86.82, "beta": 83.51, "gamma": 64.55}, "sites": [["Ag", "2i", 0.0248, 0.6474, 0.0365], ["Ag", "2i", 0.0455, 0.9359, 0.7417], ["Ag", "2i", 0.0738, 0.5914, 0.5729], ["Ag", "2i", 0.1682, 0.8521, 0.4435], ["Ag", "2i", 0.3158, 0.0551, 0.0752], ["Ag", "2i", 0.3328, 0.7047, 0.8932], ["Ag", "2i", 0.3293, 0.0211, 0.5981], ["Sn", "2i", 0.4182, 0.3038, 0.6918], ["Te", "1a", 0, 0, 0], ["Te", "2i", 0.0018, 0.3225, 0.6927], ["Te", "2i", 0.2781, 0.1112, 0.3327], ["Te", "2i", 0.363, 0.3387, 0.9657], ["Te", "2i", 0.3949, 0.661, 0.638]], "relaxed_in": "r²SCAN+rVV10", "starting_structure": "a calculated one from the Alexandria database"}, "ground_state": {"method": "r²SCAN+rVV10", "program": "dft", "energy_above_hull_meV_per_atom": 79, "magnetic_order": "none"}, "notes_on_the_results": {"notes": ["By Löwdin's projections, Ag4's d orbitals hold 9.87 electrons, and dxy + dx²−y² − (dxz + dyz)/2 − dz² is −0.01, with z along the axis of Vzz; Ag5's d orbitals hold 9.91 electrons, and dxy + dx²−y² − (dxz + dyz)/2 − dz² is 0.00, with z along the axis of Vzz; Ag6's d orbitals hold 9.90 electrons, and dxy + dx²−y² − (dxz + dyz)/2 − dz² is +0.01, with z along the axis of Vzz. These counts move charge from anions to cations, so they compare only between sites with like neighbours, and to about 0.03 electron. A positive imbalance makes Vzz more positive, but uneven p orbitals, which aren't counted, often outweigh it.", "Where the asymmetry is near 1, Vzz's sign and axis say little.", "The remaining notes are on the crystal's structure and ground state.", "Started from a learned potential's guess instead, DFT relaxes the crystal into another form, with space group P-1 and 25.48 Å³ per atom, which is 7 meV per atom lower, and which the energy above the hull doesn't count."]}, "run_times": {"this_property": ["r²SCAN+rVV10 single point with electric field gradients (25 atoms, 75 k-points): 88 s on 16 vCPUs (Intel Xeon).", "r²SCAN+rVV10 single point (25 atoms, 75 k-points): 99 s on 16 vCPUs (Intel Xeon).", "Together these used 50 vCPU-minutes."]}}